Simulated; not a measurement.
{"material": "amorphous C₆₀H₄₀ at 2.618 g/cm³", "family": "covalent amorphous films", "design": {"base": "C", "second": "H", "second_percent": 40, "third": null, "third_percent": 0, "fourth": null, "fourth_percent": 0, "packing": 104}, "nominal_atomic_percent": {"C": 60.0, "H": 40.0}, "method": "One cell of this glass, which learned potentials quenched from the melt and DFT then relaxed. One cell's values scatter about the glass's. Springs hindered gas molecules from forming while it was hot, and where there is Si they also hinder any O from bonding to C or H. The density is an input. So fast a quench leaves far more dangling bonds than a real film has, and the composition may really crystallise or unmix. VASP then calculated the cells in r²SCAN+rVV10 at one k-point, without spin. A cell counts as relaxed if no force is over 0.15 eV/Å. A learned potential proposes how the ions follow a strain or a field, and directions in which it slides are pinned. That can leave one cell's modulus a fifth too high. The moduli are Voigt's averages, an upper bound. Neighbours are counted within 0.4 Å of the sum of their covalent radii but not across four-membered rings, and their means are over the atoms other than hydrogen. The mean bond length averages each kind of bond's median, and leaves out bonds to hydrogen. The formation energy is from the elements' crystals and molecules, whose runs had their own cutoff and k-meshes, with no correction. The electrons' responses are plain r²SCAN's. The spectrum is of independent electrons on a finer mesh, with the empty bands raised by HSE06's shift. The index is at 633 nm, from ε∞ in a finite field, with that spectrum's dispersion. A defect's absorption can pull a cell's index below √ε∞.", "check_against_measurements": {"summary": "Against measurements on deposited films, at their measured densities, this method's mean error, and its root-mean-square error in a change, were: Young's modulus 15% high and 31% (9 cases, and 4 with no value); index 31% high and 76% (10 cases, and 7 with no value); dielectric constant κ 4% low and 23% (13 cases, and 1 with no value). Over amorphous materials of all sorts, they were 1% high and 2% for 50 bond lengths, and 1% high and 13% for 53 coordination numbers. The index did no better than predicting no change. No formation energy or thermal conductivity was compared.", "properties": {"Young's modulus": {"bar": "missed, with an error in a change of 31%, against a bar of 22% and 143% for predicting no change", "least_change_taken_as_resolved": "37%"}, "dielectric constant κ": {"bar": "missed, with an error in a change of 23%, against a bar of 15% and 40% for predicting no change", "least_change_taken_as_resolved": "27%"}, "mean bond length": {"bar": "missed, with an error in a change of 2.7% among films, against a bar of 2% and 22% for predicting no change", "least_change_taken_as_resolved": "4%"}, "mean coordination number": {"bar": "missed, with an error in a change of 13% (15% among films), against a bar of 10% and 69% for predicting no change", "least_change_taken_as_resolved": "17%"}}, "failed": {"refractive index": "an error in a change of 76%, against a bar of 3.5% and 18% for predicting no change"}}, "atoms_in_the_cell": {"C": 84, "H": 56}, "density_g_per_cm3": 2.618, "youngs_modulus_gpa": 456.382, "mean_coordination": 3.81, "mean_bond_length_angstrom": 1.494, "formation_energy_ev_per_atom": 0.306, "pressure_gpa": 37.183, "bulk_modulus_gpa": 320.663, "shear_modulus_gpa": 180.703, "hse06_gap_between_levels_at_gamma_ev": 0.476, "failures": ["It gave no response to a field. Its gap in r²SCAN is under 0.25 eV, which is too narrow for a finite field."], "structure_from_the_learned_potential": {"cubic_cell_side_angstrom": 8.775, "positions_angstrom": {"C": [[5.912, 2.496, 1.36], [8.236, 0.496, 8.014], [0.187, 5.704, 3.317], [1.798, 2.655, 2.728], [5.346, 6.186, 2.215], [6.832, 6.354, 2.454], [0.694, 2.278, 3.705], [1.168, 3.562, 1.82], [7.218, 1.437, 8.476], [5.272, 6.838, 0.863], [6.727, 8.175, 6.377], [3.313, 5.397, 4.846], [6.173, 0.4, 3.311], [4.941, 1.069, 5.8], [2.504, 0.667, 6.093], [8.237, 1.963, 3.226], [5.347, 2.642, 2.545], [1.092, 6.404, 7.094], [6.33, 0.874, 6.266], [3.027, 3.35, 3.437], [3.943, 5.154, 8.388], [5.55, 7.507, 7.033], [6.929, 7.602, 5.003], [0.16, 4.517, 8.114], [5.602, 3.509, 0.318], [2.9, 5.34, 2.447], [5.303, 2.827, 7.75], [4.526, 3.764, 2.99], [1.724, 3.032, 7.013], [6.942, 1.433, 1.171], [0.559, 0.899, 1.548], [0.402, 0.091, 0.317], [2.157, 2.154, 5.93], [5.003, 2.138, 4.906], [1.113, 1.685, 4.915], [1.443, 0.06, 6.959], [8.707, 1.314, 5.714], [0.922, 6.966, 1.324], [5.44, 3.834, 6.681], [3.163, 1.189, 1.211], [8.073, 4.113, 0.414], [5.889, 6.098, 7.332], [1.057, 4.854, 4.169], [1.779, 4.847, 1.604], [7.483, 7.684, 1.967], [0.259, 0.904, 6.897], [8.701, 3.258, 1.345], [3.899, 0.304, 6.249], [0.55, 7.662, 6.61], [0.659, 5.725, 1.918], [8.623, 5.821, 7.607], [1.785, 8.769, 8.382], [4.356, 4.896, 2.055], [5.237, 8.355, 1.145], [3.976, 6.53, 0.189], [2.684, 1.163, 8.597], [6.477, 0.087, 1.86], [7.896, 7.951, 7.335], [2.535, 4.751, 3.77], [8.229, 1.937, 1.778], [2.136, 0.548, 4.676], [1.898, 2.407, 8.352], [7.322, 1.611, 5.393], [4.336, 4.239, 0.706], [6.038, 1.503, 7.619], [6.701, 4.61, 0.466], [5.332, 4.367, 4.187], [7.126, 1.394, 3.943], [6.854, 4.434, 3.982], [1.942, 1.314, 2.052], [4.894, 6.85, 3.498], [4.209, 7.803, 6.58], [8.485, 7.56, 0.802], [5.132, 3.417, 5.297], [1.719, 8.047, 4.135], [3.923, 0.013, 1.768], [5.76, 7.965, 4.116], [4.807, 5.126, 7.181], [0.328, 3.602, 6.945], [7.825, 6.836, 8.411], [7.486, 5.525, 3.251], [6.461, 6.112, 8.709], [4.745, 5.712, 4.514], [5.608, 1.746, 3.608]], "H": [[1.855, 6.525, 7.838], [7.12, 6.543, 5.075], [8.597, 5.285, 1.308], [2.832, 6.308, 5.138], [3.039, 2.586, 5.531], [2.941, 4.934, 8.047], [3.772, 7.298, 8.248], [7.3, 4.44, 4.981], [3.412, 7.095, 6.601], [6.635, 5.801, 6.622], [5.019, 8.365, 4.781], [3.777, 2.053, 1.355], [5.279, 0.843, 7.981], [2.825, 6.407, 2.479], [7.23, 3.516, 3.548], [0.628, 3.86, 4.254], [1.545, 5.771, 6.355], [0.716, 8.174, 3.754], [2.057, 5.031, 0.585], [0.299, 0.215, 2.331], [5.26, 6.072, 5.375], [2.356, 7.913, 8.635], [8.059, 5.688, 6.685], [3.523, 1.062, 7.931], [3.234, 7.964, 1.78], [2.377, 3.897, 6.954], [2.122, 0.604, 2.808], [4.242, 2.602, 7.781], [5.617, 7.995, 7.99], [3.213, 4.701, 5.669], [7.822, 8.034, 4.574], [8.343, 2.865, 7.007], [3.191, 6.616, 0.899], [3.203, 2.724, 4.257], [2.237, 3.158, 0.258], [4.074, 0.274, 2.805], [1.157, 4.569, 8.494], [0.902, 2.204, 8.698], [0.144, 4.113, 6.018], [6.588, 4.686, 1.528], [5.216, 0.092, 0.217], [0.288, 7.633, 5.581], [7.677, 2.417, 8.347], [1.443, 7.666, 1.949], [2.984, 0.963, 4.145], [3.918, 7.29, 3.436], [0.302, 6.696, 3.699], [4.149, 5.514, 6.464], [6.517, 4.055, 6.639], [7.178, 2.678, 5.531], [2.342, 7.704, 3.334], [3.588, 3.474, 0.812], [1.711, 7.263, 4.859], [8.087, 7.934, 2.827], [1.57, 6.769, 0.504], [1.006, 5.265, 5.153]]}}, "structure_relaxed_by_dft": {"cubic_cell_side_angstrom": 8.775, "positions_angstrom": {"C": [[5.908, 2.499, 1.367], [8.236, 0.509, 8.011], [0.175, 5.726, 3.318], [1.79, 2.67, 2.728], [5.328, 6.184, 2.214], [6.821, 6.347, 2.451], [0.697, 2.289, 3.71], [1.152, 3.569, 1.805], [7.224, 1.447, 8.483], [5.262, 6.841, 0.864], [6.727, 8.162, 6.369], [3.313, 5.392, 4.853], [6.17, 0.392, 3.317], [4.94, 1.075, 5.817], [2.512, 0.659, 6.082], [8.25, 1.951, 3.234], [5.351, 2.651, 2.551], [1.109, 6.398, 7.115], [6.338, 0.866, 6.261], [3.018, 3.36, 3.435], [3.929, 5.149, 8.39], [5.55, 7.495, 7.023], [6.935, 7.583, 5.0], [0.145, 4.482, 8.084], [5.582, 3.506, 0.32], [2.895, 5.35, 2.445], [5.288, 2.812, 7.751], [4.523, 3.766, 2.993], [1.739, 3.039, 6.99], [6.934, 1.428, 1.177], [0.556, 0.895, 1.551], [0.405, 0.098, 0.307], [2.178, 2.15, 5.921], [5.008, 2.144, 4.913], [1.137, 1.68, 4.902], [1.449, 0.061, 6.948], [8.72, 1.301, 5.695], [0.941, 6.995, 1.349], [5.422, 3.831, 6.692], [3.153, 1.193, 1.21], [8.034, 4.032, 0.344], [5.889, 6.091, 7.332], [1.051, 4.883, 4.177], [1.776, 4.858, 1.591], [7.475, 7.687, 1.955], [0.267, 0.915, 6.888], [8.688, 3.265, 1.354], [3.9, 0.282, 6.243], [0.568, 7.66, 6.616], [0.644, 5.732, 1.909], [8.632, 5.81, 7.599], [1.792, 0.004, 8.371], [4.359, 4.905, 2.058], [5.214, 8.357, 1.152], [3.971, 6.523, 0.183], [2.702, 1.167, 8.59], [6.465, 0.089, 1.864], [7.899, 7.954, 7.339], [2.53, 4.765, 3.772], [8.23, 1.931, 1.784], [2.155, 0.545, 4.663], [1.932, 2.426, 8.337], [7.333, 1.606, 5.387], [4.328, 4.234, 0.713], [6.046, 1.503, 7.612], [6.695, 4.6, 0.452], [5.333, 4.366, 4.192], [7.127, 1.384, 3.943], [6.852, 4.437, 3.999], [1.928, 1.326, 2.047], [4.88, 6.845, 3.503], [4.195, 7.779, 6.552], [8.505, 7.568, 0.795], [5.122, 3.416, 5.304], [1.74, 8.039, 4.116], [3.898, 0.008, 1.778], [5.759, 7.953, 4.12], [4.802, 5.121, 7.191], [0.337, 3.59, 6.903], [7.838, 6.831, 8.407], [7.481, 5.527, 3.253], [6.473, 6.106, 8.7], [4.741, 5.705, 4.518], [5.613, 1.744, 3.617]], "H": [[1.857, 6.519, 7.875], [7.099, 6.516, 5.09], [8.595, 5.363, 1.312], [2.852, 6.303, 5.174], [3.084, 2.569, 5.557], [2.929, 4.92, 8.051], [3.773, 7.282, 8.232], [7.279, 4.499, 5.01], [3.385, 7.09, 6.658], [6.622, 5.775, 6.614], [5.026, 8.333, 4.793], [3.771, 2.05, 1.366], [5.303, 0.826, 7.98], [2.81, 6.419, 2.463], [7.243, 3.507, 3.609], [0.609, 3.893, 4.265], [1.587, 5.772, 6.382], [0.729, 8.181, 3.757], [2.048, 5.053, 0.575], [0.296, 0.208, 2.325], [5.249, 6.075, 5.38], [2.369, 7.926, 8.622], [8.068, 5.692, 6.674], [3.55, 1.032, 7.939], [3.205, 7.961, 1.76], [2.381, 3.915, 6.921], [2.105, 0.628, 2.812], [4.227, 2.568, 7.786], [5.6, 7.969, 7.979], [3.227, 4.677, 5.662], [7.839, 7.989, 4.565], [8.345, 2.858, 6.936], [3.191, 6.605, 0.897], [3.175, 2.755, 4.274], [2.293, 3.187, 0.216], [4.041, 0.255, 2.821], [1.121, 4.526, 8.505], [0.945, 2.223, 8.701], [0.176, 4.129, 5.989], [6.609, 4.689, 1.518], [5.166, 0.101, 0.228], [0.311, 7.606, 5.584], [7.67, 2.454, 8.379], [1.413, 7.697, 1.999], [3.008, 0.965, 4.137], [3.907, 7.293, 3.455], [0.263, 6.726, 3.689], [4.159, 5.523, 6.472], [6.506, 4.036, 6.649], [7.174, 2.676, 5.519], [2.356, 7.713, 3.306], [3.579, 3.475, 0.84], [1.745, 7.254, 4.839], [8.067, 7.929, 2.828], [1.609, 6.814, 0.548], [1.015, 5.302, 5.162]]}}, "run_times": ["melt and quenches on learned NEPs in LAMMPS, and an anneal on PET-MAD-S 1.6, 6 runs (140 atoms): 12,136 to 15,176 s each on 4 vCPUs (AMD EPYC).", "r²SCAN+rVV10 relaxation in VASP, 6 runs (140 atoms): 309 to 4,183 s each on 16 vCPUs (AMD EPYC, Intel Xeon).", "r²SCAN response to a field in VASP, with no result, 3 runs: 137 to 288 s each on 16 vCPUs (AMD EPYC, Intel Xeon).", "r²SCAN+rVV10 elastic constants in VASP, 6 runs (140 atoms): 730 to 2,597 s each on 16 vCPUs (AMD EPYC, Intel Xeon).", "HSE06 levels in VASP, 4 runs (140 atoms): 190 to 527 s each on 16 vCPUs (AMD EPYC, Intel Xeon).", "r²SCAN optical spectrum in VASP, 4 runs (140 atoms): 369 to 1,214 s each on 16 vCPUs (AMD EPYC).", "r²SCAN response to a field in VASP (140 atoms): 1,086 s on 16 vCPUs (AMD EPYC).", "r²SCAN+rVV10 force constants in VASP (140 atoms): 449 s on 16 vCPUs (Intel Xeon)."]}